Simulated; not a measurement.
{"formula": "CdAl2Se4", "space_group": "I-4", "property": "band gap under pressure", "method": {"name": "r²SCAN+rVV10, from cells of slightly less and more volume with the shape and atoms relaxed, at 0 K", "program": "dft", "known_error": "In our tests of r²SCAN on nine mostly stiff crystals without moments, the gap's dE/d ln V was on average 1.0 eV from the measured one and its dE/dP 7 meV per GPa, though a soft crystal's error per GPa can be many times that."}, "notes": ["The remaining notes are on the crystal's structure and ground state.", "The gap in r²SCAN+rVV10 is typically 20 to 30% too narrow, by our tests."], "caution": "The crystal's structure or ground state is in some doubt; see the notes after the results.", "structure": {"cell": {"a": 5.774, "c": 10.72}, "sites": [["Cd", "2a", 0, 0, 0], ["Al", "2b", 0, 0, 0.5], ["Al", "2c", 0, 0.5, 0.25], ["Se", "8g", 0.2343, 0.228, 0.3623]], "relaxed_in": "r²SCAN+rVV10", "starting_structure": "a measured one from the Crystallography Open Database"}, "values": {"gap_slope_with_pressure_meV_per_GPa": 68.5, "gap_slope_with_log_volume_eV": -2.81, "least_direct_gap_slope_with_log_volume_eV": -2.81, "hydrostatic_bulk_modulus_GPa": 41.0}, "measured": ["The measured bulk modulus is 52.1 GPa, at room temperature, by high-pressure x-ray diffraction (from a paper on the web site core.ac.uk).", "A bulk modulus that is fitted to volumes under pressure depends on how fast the fit lets it rise with pressure, and can be off by several per cent. At room temperature it also tends to lie below its value at 0 K.", "Measured: bulk modulus 52.1 GPa (defect chalcopyrite, second-order Birch-Murnaghan fit, high-pressure X-ray diffraction).", "Measured: bulk modulus 52.1 GPa (tetragonal, chalcopyrite type, 80 K, Birch-Murnaghan fit)."], "ground_state": {"method": "r²SCAN+rVV10", "program": "dft", "energy_above_hull_meV_per_atom": 0, "band_gap_eV": 2.68, "magnetic_order": "none"}, "notes_on_the_results": {"notes": ["With 2% less and more volume (steps of 0.02 in ln V), and the shape and atoms relaxed, the pressure changes by +0.85 and −0.79 GPa, which is a bulk modulus of 41.0 GPa. Each 1% of volume changes a by 0.37% and c by 0.26%.", "The r²SCAN+rVV10 gap changes by +55 meV when squeezed and by −58 meV when stretched, so dE/d ln V is −2.81 eV and dE/dP is 68.5 meV per GPa.", "The gap stays direct, so the least direct gap has nearly the same slope.", "The remaining notes are on the crystal's structure and ground state.", "Learned potentials relaxed some other structures of this formula and put them higher, and DFT didn't calculate them, so one may still be lower."]}, "run_times": {"this_property": ["r²SCAN+rVV10 relaxation in a fixed cell, 5 runs (7 atoms, 245 k-points): from 10 s to 17 s (both of those: 1 step) on 16 vCPUs, summing to 67 s.", "r²SCAN+rVV10 single point with band energies, 3 runs (7 atoms, 4×4×4 k-mesh, bands at 44 k-points): 13 to 15 s each on 4 vCPUs (AMD EPYC), summing to 42 s.", "Together these used 21 vCPU-minutes."]}}